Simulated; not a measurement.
{"series": "Fe on B's site in different crystals, at a charge of 0, as a scatterer of heat", "what_changes": "the host, in order of its own conductivity", "about": "These values are gathered from the members' own records, and the series may have further members that aren't given here. A pair of members is compared in the methods that have both. The methods disagree on it if two put it in opposite orders, each by more than any stated margin, and it's otherwise too close to tell if one is within that margin. Signs are counted likewise. A percentage is null where the mean size is within the margin. Agreement between methods doesn't show that they're right.", "quantities": [{"quantity": "the thermal resistivity that 1e20 defects per cm³ add at 300 K, in m K/kW", "methods_and_checks": ["Each value is from VASP's force constants in that method, our T-matrix for one defect, and phono3py's Boltzmann equation, with our own sum over the three lowest branches. HSE06 and PBEsol take part of their force constants from r²SCAN, so the three aren't independent. Scattering by free carriers is left out, and for dopants that give them the measured added resistivity is typically four times r²SCAN's. For other impurities r²SCAN's is typically off by a factor of 1.6, either way. Both missed our pass mark of 1.5. Defects nearly always lower the conductivity, so the tally of signs says little here."], "members": [{"member": "cubic BN", "r²SCAN": 1.79, "HSE06": 1.69, "PBEsol": 1.74}, {"member": "BAs", "note": "It's rough in every method, for a reason that its own record gives.", "r²SCAN": 12.4, "HSE06": 13.7, "PBEsol": 11.9}], "agreement": {"all methods": {"on_each_member's_sign": {"agree": 2, "disagree": 0}, "on_each_pair's_order": {"agree": 1, "disagree": 0}}, "HSE06 against r²SCAN": {"on_each_member's_sign": {"agree": 2, "disagree": 0}, "on_each_pair's_order": {"agree": 1, "disagree": 0}, "mean_difference": 0.6, "mean_absolute_difference_as_percent_of_the_mean_size": 9.9, "mean_absolute_difference_in_changes_between_members_as_percent_of_their_mean_size": 13.2}, "PBEsol against r²SCAN": {"on_each_member's_sign": {"agree": 2, "disagree": 0}, "on_each_pair's_order": {"agree": 1, "disagree": 0}, "mean_difference": -0.275, "mean_absolute_difference_as_percent_of_the_mean_size": 3.9, "mean_absolute_difference_in_changes_between_members_as_percent_of_their_mean_size": 4.2}}}, {"quantity": "the fall in the conductivity, as a mean over directions, at 300 K with 1e20 defects per cm³, in per cent", "methods_and_checks": ["Each value is from VASP's force constants in that method, our T-matrix for one defect, and phono3py's Boltzmann equation, with our own sum over the three lowest branches. HSE06 and PBEsol take part of their force constants from r²SCAN, so the three aren't independent. Scattering by free carriers is left out, and for dopants that give them the measured added resistivity is typically four times r²SCAN's. For other impurities r²SCAN's is typically off by a factor of 1.6, either way. Both missed our pass mark of 1.5. Defects nearly always lower the conductivity, so the tally of signs says little here."], "members": [{"member": "cubic BN", "r²SCAN": 58.5, "HSE06": 59.8, "PBEsol": 59.4}, {"member": "BAs", "note": "It's rough in every method, for a reason that its own record gives.", "r²SCAN": 94.7, "HSE06": 95.7, "PBEsol": 93.7}], "agreement": {"margin": 1.0, "all methods": {"on_each_member's_sign": {"agree": 2, "disagree": 0}, "on_each_pair's_order": {"agree": 1, "disagree": 0}}, "HSE06 against r²SCAN": {"on_each_member's_sign": {"agree": 2, "disagree": 0}, "on_each_pair's_order": {"agree": 1, "disagree": 0}, "mean_difference": 1.15, "mean_absolute_difference_as_percent_of_the_mean_size": 1.5, "mean_absolute_difference_in_changes_between_members_as_percent_of_their_mean_size": 0.8}, "PBEsol against r²SCAN": {"on_each_member's_sign": {"agree": 2, "disagree": 0}, "on_each_pair's_order": {"agree": 1, "disagree": 0}, "mean_difference": -0.05, "mean_absolute_difference_as_percent_of_the_mean_size": 1.2, "mean_absolute_difference_in_changes_between_members_as_percent_of_their_mean_size": 5.2}}}, {"quantity": "the guest's mean stiffness against being moved alone, as a change in per cent from that of the atom that it replaces", "methods_and_checks": ["Each value is from VASP's force constants in that method, our T-matrix for one defect, and phono3py's Boltzmann equation, with our own sum over the three lowest branches. HSE06 and PBEsol take part of their force constants from r²SCAN, so the three aren't independent. Scattering by free carriers is left out, and for dopants that give them the measured added resistivity is typically four times r²SCAN's. For other impurities r²SCAN's is typically off by a factor of 1.6, either way. Both missed our pass mark of 1.5."], "members": [{"member": "cubic BN", "r²SCAN": 6.0, "HSE06": 4.0, "PBEsol": 1.0}, {"member": "BAs", "note": "It's rough in every method, for a reason that its own record gives.", "r²SCAN": 19.0, "HSE06": 3.0, "PBEsol": 21.0}], "agreement": {"margin": 2.0, "all methods": {"on_each_member's_sign": {"agree": 1, "disagree": 0, "too_close_to_tell": 1}, "on_each_pair's_order": {"agree": 0, "disagree": 0, "too_close_to_tell": 1}}, "HSE06 against r²SCAN": {"on_each_member's_sign": {"agree": 2, "disagree": 0}, "on_each_pair's_order": {"agree": 0, "disagree": 0, "too_close_to_tell": 1}, "mean_difference": -9.0, "mean_absolute_difference_as_percent_of_the_mean_size": 72.0, "mean_absolute_difference_in_changes_between_members_as_percent_of_their_mean_size": 107.7}, "PBEsol against r²SCAN": {"on_each_member's_sign": {"agree": 1, "disagree": 0, "too_close_to_tell": 1}, "on_each_pair's_order": {"agree": 1, "disagree": 0}, "mean_difference": -1.5, "mean_absolute_difference_as_percent_of_the_mean_size": 28.0, "mean_absolute_difference_in_changes_between_members_as_percent_of_their_mean_size": 53.8}}}]}